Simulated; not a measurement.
{"formula": "BaCa2MgAu4", "space_group": "R-3m", "property": "relaxed structure and formation energy", "method": {"name": "r²SCAN", "program": "dft", "known_error": "On alloys and other crystals with few anions or none in our tests, it missed measured formation enthalpies by 0.05 eV per atom and volumes by 1.5% on average. Its competing phases and elements may have used any of our builds. Put on one zero, their energies agreed within 0.13 meV per atom in nine of ten, but about one magnetic run in fifty ended in another state."}, "notes": ["A learned potential took the relaxation's first steps, and DFT finished it. No distortion of lower symmetry was looked for, except any that an order of spins or orbitals brings, so the crystal may be unstable against one.", "The values with spin–orbit coupling rest on a further run, with no atom moved. All the others leave it out.", "The hull is built from a list of measured and predicted phases of these elements, in the same method. Most of those were relaxed by a learned potential and then loosely by DFT, which in a few left the potential's cell as it was.", "In our tests the cohesive energies of 22 transition metals missed by 0.4 eV per atom on average, and a compound carries its elements' errors in proportion.", "The states at the Fermi level are averaged over about 0.1 eV.", "A label such as Au1 counts that element's sites, in the structure's order.", "The formation energy is relative to bcc Ba, fcc Ca, hcp Mg and fcc Au.", "Our list of phases has no other structure of this formula, so none was compared."], "structure": {"cell": {"a": 5.013, "c": 28.165}, "sites": [["Ba", "3a", 0, 0, 0], ["Ca", "6c", 0, 0, 0.2334], ["Mg", "3b", 0, 0, 0.5], ["Au", "6c", 0, 0, 0.1283], ["Au", "6c", 0, 0, 0.4023]], "relaxed_in": "r²SCAN", "before_relaxation": {"source": "a calculated one from the Alexandria database", "space_group": "R-3m", "cell": {"a": 5.025, "c": 28.781}, "sites": [["Ba", "3a", 0, 0, 0], ["Ca", "6c", 0, 0, 0.2339], ["Mg", "3b", 0, 0, 0.5], ["Au", "6c", 0, 0, 0.1296], ["Au", "6c", 0, 0, 0.402]]}}, "values": {"formation_energy_eV_per_atom": -0.715, "energy_above_hull_meV_per_atom": 75, "cohesive_energy_eV_per_atom": 3.42, "band_gap_eV": 0.0, "states_at_fermi_level_per_eV_per_atom": 0.57, "unenhanced_sommerfeld_coefficient_mJ_per_K2_per_mol_of_atoms": 1.35, "density_g_per_cm3": 8.37, "volume_Å3_per_atom": 25.54, "magnetic_order": "none", "formation_energy_with_spin_orbit_eV_per_atom": -0.716, "band_gap_with_spin_orbit_eV": 0.0, "states_at_fermi_level_with_spin_orbit_per_eV_per_atom": 0.52, "dimensions_of_bonding": 3, "is_polar": false, "nearest_neighbours_Å": {"Mg–Au": 2.75, "Ca–Au": 2.96, "Ba–Au": 3.49}, "neighbours": {"Ba": "8 Au (6 at 3.49 and 2 at 3.61 Å) and 6 Ca at 4.04 Å", "Ca": "7 Au (1 at 2.96, 3 at 3.00 and 3 at 3.02 Å), 3 Mg at 3.45 Å and 3 Ba at 4.04 Å", "Mg": "8 Au (2 at 2.75 and 6 at 3.09 Å, the nearest two 180° apart) and 6 Ca at 3.45 Å", "Au1": "4 Ca (1 at 2.96 and 3 at 3.00 Å), 3 Mg at 3.09 Å, 6 Au (3 at 3.34 and 3 at 3.61 Å) and 1 Ba at 3.61 Å", "Au2": "1 Mg at 2.75 Å, 3 Ca at 3.02 Å, 3 Au at 3.34 Å and 3 Ba at 3.49 Å"}, "lowest_mixture_of_other_formulas": [{"formula": "BaMgAu2", "space_group": "Pnma", "share_of_atoms": 0.5, "formation_energy_eV_per_atom": -0.728, "structure_is_by_analogy": true}, {"formula": "CaAu", "space_group": "P2_1/m", "share_of_atoms": 0.5, "formation_energy_eV_per_atom": -0.853, "structure_is_by_analogy": true}], "energy_above_that_mixture_meV_per_atom": 75}, "notes_on_the_results": {"notes": ["No lower state came from starting with parallel spins."]}, "run_times": {"relaxation_and_ground_state": ["The learned potential PET-MAD, first guess at the structure, which DFT may not use (8 atoms): 10 s on 4 vCPUs (AMD EPYC).", "r²SCAN single point, 5 runs (8 atoms): from 8 s (196 k-points, light settings) to 16 s (500 k-points) on 4 vCPUs (AMD EPYC), summing to 62 s.", "r²SCAN relaxation (8 atoms, 242 k-points, 6 steps): 10 s on 16 vCPUs (AMD EPYC).", "r²SCAN single point with band energies (8 atoms, 256 k-points, bands at 150 k-points): 13 s on 16 vCPUs (AMD EPYC).", "r²SCAN single point with density of states (8 atoms, 100 k-points, 800-point k-mesh for the density of states): 19 s on 4 vCPUs (AMD EPYC).", "r²SCAN+SOC single point with density of states (8 atoms, 100 k-points, 800-point k-mesh for the density of states): 19 s on 16 vCPUs (AMD EPYC).", "Together these used 17 vCPU-minutes."]}}